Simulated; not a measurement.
{"formula": "MgHgO2", "space_group": "R-3m", "property": "band gap's change with temperature", "method": {"name": "the non-adiabatic theory of Allen, Heine and Cardona, with r²SCAN's electrons and harmonic phonons from displaced atoms in a supercell, and a learned potential's thermal expansion", "program": "VASP 6.6.1, with our DFT code for the Born charges, the electronic permittivity and the expansion's effect on the gap; UPET 0.3.1 for the learned potentials; phonopy 4.13.0 to test the phonons; and our own scripts for the force constants, the longest polar waves, Fröhlich's estimate and the expansion", "known_error": "In our tests on tetrahedral group IV, III–V and II–VI semiconductors, 12 slopes near 300 K were typically 12% off measurement, mostly too gentle, and 15 zero-point shifts 40% off (most against the values in Miglio et al., arXiv:2011.12765), mostly too large in size, but other crystals may err far more: in LiH the method missed nearly all of the gap's measured fall from 0 to 300 K."}, "notes": ["The thermal expansion is by the quasi-harmonic approximation to first order, in the learned potential PET-MAD, on a structure that the potential relaxed and DFT didn't. Its strains are put on the cell that is given, and DFT gives their effect on the gap.", "Such potentials' expansions are typically 10 to 20% off measurement, and sometimes far more, and they often err on which axis expands more.", "The phonons were calculated in one supercell, of 192 atoms and with one wave vector for its electrons, and interpolated to a mesh of 30×30×30, with a correction for longer polar waves.", "A broadening of the levels by 20 meV leaves the polar phonons' part of the slope unsure by about 20%, and usually too steep.", "With Hg, spin–orbit coupling can change an edge and its shift.", "Each shift, and each change of the cell, is from the static crystal, whose atoms are at rest. A band edge's shift is positive upward in energy. The edges' wave vectors are the ground state's, and a real or warm crystal may order its valleys otherwise. Excitons, spin–orbit coupling and the phonons' anharmonicity are left out.", "The real gap of some compounds of Hg widens with warming. If this is such a crystal, even the slope's sign may be wrong. After our tests, and with our DFT code, this method gave PbTe +0.03 meV/K in all and −0.08 at a fixed lattice, against a measured +0.3 to +0.5 (quoted in arXiv:1809.02643).", "Fröhlich's binding, αħω, is what the field of the polar phonons alone would give a carrier at its band edge, and is only for comparison. Its mass is the square of the mean of √m over directions and over the edge's bands, a polar phonon's energy from the edge.", "A band edge's k is in the reciprocal vectors of the cell that is given.", "The remaining notes are on the crystal's structure and ground state.", "The gap in r²SCAN is typically 20 to 30% too narrow, by our tests.", "With spin–orbit coupling a gap in r²SCAN is usually too narrow, so it needn't be nearer the real one than the gap without."], "caution": "Some of these results are doubtful; see the notes after them.", "structure": {"cell": {"a": 3.199, "c": 18.042}, "sites": [["Mg", "3a", 0, 0, 0], ["Hg", "3b", 0, 0, 0.5], ["O", "6c", 0, 0, 0.3905]], "relaxed_in": "r²SCAN", "starting_structure": "a calculated one, made by putting other elements into a structure from the Materials Project or the Crystallography Open Database and relaxing it with the learned potential PET-OMat"}, "values": {"slope_at_300_K_meV_per_K": null, "zero_point_shift_meV": null, "shift_at_300_K_meV": null}, "ground_state": {"method": "r²SCAN", "program": "our DFT code", "energy_above_hull_meV_per_atom": 0, "band_gap_eV": 2.4, "band_gap_with_spin_orbit_eV": 2.27, "magnetic_order": "none"}, "notes_on_the_results": {"notes": ["No value is given.", "In r²SCAN a phonon branch is imaginary or nearly so between the wave vectors that were calculated.", "Either the crystal is close to a distortion or the interpolation fails, and harmonic averages can't be trusted.", "The run's numbers follow all the same, and may be far off.", "Relaxed again for the vibrations, in the same cell, the atoms move by up to 0.02 Å.", "At a fixed lattice, zero-point motion moves the valence edge (at the zone-boundary point k = (0, 0, 1.5)) by +147 meV and the conduction edge (at a point near k = (0.47, 0, 1.11)) by −75, and so the gap by −223.", "At 300 K these are +110, −95 and −205 meV.", "For comparison, the long-range field of polar phonons alone would bind a hole by 112 meV (α = 1.7, with ⟨√m⟩² = 2 electron masses), and an electron by 56 meV (α = 0.83, with ⟨√m⟩² = 0.49 electron masses).", "That is Fröhlich's αħω, with ε∞ = 4.8, ε₀ = 8.1 and a mean polar phonon of 67 meV.", "The phonons' mean energy is 40 meV.", "The atoms' root mean square displacements along one axis at 0 and 300 K are, in pm: O 5.5 and 9.1; Mg 5.1 and 8.7; Hg 3.3 and 8.6.", "The crystal distorts, or has imaginary modes at rest or under a slight strain, in the learned potential PET-OMAD, which relaxes the structure in place of DFT.", "The expansion changes the volume by +0.88% at 0 K and +1.37% at 300 K, by which temperature it has changed a by +0.55% and c by +0.26%.", "That would move the gap by +18 meV at 0 K and +33 meV at 300 K, with a slope of +0.081 meV/K.", "A second learned potential, PET-OMat, gives its own expansion, likewise of a structure that it relaxed, which moves the gap by +22 meV at 0 K and +45 meV at 300 K, with a slope of +0.116 meV/K.", "In all, the gap lies −204 meV from the static crystal's at 0 K, and −172 meV at 300 K.", "Near 300 K it changes by −0.040 meV/K: −0.121 by vibrations and +0.081 by expansion.", "With the static gap of 2.40 eV in r²SCAN, that leaves 2.23 eV at 300 K.", "None of these shifts is settled.", "Halving that mesh moves the shifts at 0 and 300 K by 9 and 11 meV, and the slope by 0.00 meV/K.", "Some phonons come out imaginary or next to zero from the interpolation, and the imaginary ones are left out.", "In a first supercell, of 108 atoms, a phonon branch came out imaginary or nearly so between the calculated wave vectors, so the run was repeated in one of 192 atoms, whose result this is.", "In the first supercell the gap's shifts at a fixed lattice, at 0 and 300 K, were −223 and −172 meV, with a slope of −0.009 meV/K, and may be far off.", "In VASP's runs for the vibrations, the gap between the wave vectors of the ground state's edges is 2.34 eV before any shift."]}, "run_times": {"this_property": ["Our DFT code, r²SCAN single point, 8 runs (4 atoms): from 5 s to 8 s (both of those: 722 k-points) on 4 vCPUs, summing to 51 s.", "Our DFT code, r²SCAN DFPT permittivity and Born charges with their ground state (4 atoms, 338 k-points, further k-points of its own for the field's response): 3 s on one H100 GPU.", "The learned potential PET-OMAD, relaxation, and quasi-harmonic phonons in supercells (4-atom unit cell): 42 s on 4 vCPUs (Intel Xeon).", "The learned potential PET-MAD, relaxation, and quasi-harmonic phonons in supercells (4-atom unit cell): 54 s on 4 vCPUs (Intel Xeon).", "Our DFT code, r²SCAN single point with band energies, 12 runs (4 atoms, 196 k-points): from 5 s to 8 s (both of those: bands at 61 k-points) on 4 vCPUs (AMD EPYC), summing to 75 s.", "The learned potential PET-OMat, relaxation, and quasi-harmonic phonons in supercells (4-atom unit cell): 40 s on 4 vCPUs (Intel Xeon)."]}}